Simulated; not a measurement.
{"material": "amorphous Hf₀.₅Si₀.₅O₁.₇₁N₀.₁₉ on GaN", "family": "amorphous insulators on GaN and silicon carbide", "design": {"channel": "GaN", "host": "Hf", "guest": "Si", "share": 0.5, "nitrogen": 0.1}, "what": "one cell of amorphous Hf₀.₅Si₀.₅O₁.₇₁N₀.₁₉", "formula": "Hf19N8O64Si19", "method": "Quenched from the melt with the learned potential PET-MAD, which also gave the vibrations, and relaxed with its cell in r²SCAN (our DFT code). The gap with vibrations is from one snapshot, so its difference from the gap at rest is noisy. A gap is at Γ. It passes over one filled level for every 20 anions, and up to as many empty ones that are spread over fewer than ten atoms. The optical permittivity is from r²SCAN in VASP.", "check_against_measurements": {"summary": "Barriers for holes were compared with 18 photoemission values from three groups, mostly of simple oxides on GaN. A change of insulator within one group's values was 0.63 eV off, against 1.03 eV for predicting no change, but among the metal oxides alone it was hardly better than predicting no change. Barriers for electrons failed the same check (1.6 eV off, no better than no change), and oxynitrides, the interface's own dipole and the other properties are unchecked.", "properties": {"barrier for holes": {"bar": "missed, with an error in a change of 0.63 eV, where 0.5 was allowed and predicting no change gives 1.03", "least_change_taken_as_resolved": "0.65 eV"}}, "failed": {"barrier for electrons": "an error in a change of 1.63 eV, against a bar of 0.50 and 1.60 for predicting no change"}}, "known_limit": "Against 12 measured cases on GaN and SiC, ten of this method's conduction edges were within about 0.8 eV, as often high as low. MgO's was about 3 eV too low, and that of an oxide of Al and Ti 1.5 eV too high. So a change in the barrier for electrons between insulators was no better than predicting none.", "caveats": ["By our own rule, a cell is partly crystallised if its cations' strongest Bragg peak is over half a perfect crystal's. Glassy ones have 0.15 to 0.4 of it, and some lie between.", "The hybrid's gaps of these glasses can miss those of real films by about 2 eV either way. Silica's is 9.9 eV against a measured 8.9 (Afanas'ev and Stesmans, 2000), and MgO's barriers on GaN are 2.3 eV for holes and 0.1 for electrons, against a measured 1.2 and 2.8 (Supardan and colleagues, 2019)."], "quench_ps": 13.8, "partly_crystallised": false, "density_g_cm3": 5.495, "optical_permittivity_zz": 3.236, "gap_ev": {"r2scan": 4.412, "hse06": 5.091, "dielectric_dependent_pbe0": 6.388, "dielectric_dependent_pbe0_with_vibrations": 6.399}, "cations": {"Hf": {"anions_around": 5.789, "median_bond_angstrom": 2.08}, "Si": {"anions_around": 3.947, "median_bond_angstrom": 1.631}}, "largest_force_left_ev_angstrom": 0.054, "structure_from_learned_potential": {"lattice_angstrom": [[11.541, 0.0, 0.0], [0.0, 11.541, 0.0], [0.0, 0.0, 11.541]], "sites_fractional": [["O", 0.8358, 0.9726, 0.6194], ["Si", 0.8784, 0.2727, 0.3366], ["O", 0.9302, 0.3292, 0.2227], ["N", 0.3498, 0.4438, 0.3916], ["O", 0.3402, 0.2733, 0.9519], ["Si", 0.2605, 0.1041, 0.2629], ["Si", 0.9824, 0.4438, 0.9195], ["Si", 0.8702, 0.019, 0.7509], ["Si", 0.1351, 0.0401, 0.7805], ["O", 0.0305, 0.3921, 0.6325], ["Hf", 0.4965, 0.7046, 0.596], ["O", 0.6276, 0.6444, 0.8675], ["N", 0.4041, 0.3461, 0.1685], ["O", 0.8968, 0.5641, 0.6381], ["O", 0.2033, 0.9245, 0.4975], ["O", 0.9584, 0.9845, 0.0764], ["Hf", 0.2108, 0.261, 0.8409], ["O", 0.2331, 0.6366, 0.0029], ["O", 0.6668, 0.9028, 0.4063], ["O", 0.2729, 0.1516, 0.1309], ["Hf", 0.2845, 0.6101, 0.3747], ["Hf", 0.7824, 0.703, 0.1453], ["Hf", 0.7257, 0.2725, 0.7964], ["O", 0.3711, 0.9151, 0.0509], ["O", 0.2186, 0.6491, 0.7807], ["O", 0.4235, 0.0722, 0.8219], ["O", 0.1418, 0.1009, 0.3339], ["Hf", 0.3891, 0.4353, 0.569], ["N", 0.8945, 0.7439, 0.4838], ["O", 0.0889, 0.7889, 0.924], ["O", 0.8732, 0.1345, 0.3383], ["Hf", 0.7425, 0.8333, 0.5465], ["O", 0.6721, 0.4208, 0.8676], ["O", 0.9055, 0.4356, 0.0324], ["O", 0.5142, 0.9065, 0.2246], ["Si", 0.6468, 0.1951, 0.0696], ["N", 0.0729, 0.7464, 0.6248], ["Hf", 0.698, 0.7943, 0.8337], ["N", 0.8597, 0.1603, 0.7373], ["O", 0.2145, 0.9348, 0.735], ["Hf", 0.9716, 0.6365, 0.3521], ["O", 0.7966, 0.3499, 0.6218], ["O", 0.8941, 0.4091, 0.8114], ["O", 0.5933, 0.8879, 0.9272], ["Si", 0.0645, 0.3775, 0.4964], ["Si", 0.6329, 0.8603, 0.2782], ["Hf", 0.8734, 0.1517, 0.5585], ["Hf", 0.9481, 0.8803, 0.949], ["N", 0.3326, 0.7408, 0.2131], ["O", 0.6099, 0.8253, 0.6764], ["O", 0.7176, 0.1493, 0.5034], ["Si", 0.6321, 0.5283, 0.9446], ["O", 0.5732, 0.464, 0.4998], ["Hf", 0.6165, 0.5779, 0.3759], ["Si", 0.2558, 0.6504, 0.1366], ["O", 0.1184, 0.7227, 0.3806], ["O", 0.5553, 0.5047, 0.2373], ["O", 0.0042, 0.9802, 0.7947], ["O", 0.9442, 0.6906, 0.1901], ["O", 0.4499, 0.6657, 0.4296], ["O", 0.5367, 0.283, 0.3403], ["O", 0.3309, 0.1996, 0.3425], ["O", 0.1804, 0.3024, 0.4987], ["Si", 0.379, 0.8784, 0.1869], ["Hf", 0.1866, 0.126, 0.5032], ["O", 0.3259, 0.3168, 0.7134], ["N", 0.3487, 0.0572, 0.5821], ["O", 0.6694, 0.1748, 0.9315], ["O", 0.3084, 0.9724, 0.2636], ["O", 0.6373, 0.7206, 0.2628], ["Si", 0.9006, 0.4303, 0.6721], ["O", 0.7198, 0.563, 0.0575], ["Hf", 0.6278, 0.2941, 0.4831], ["Si", 0.5276, 0.4198, 0.1306], ["O", 0.9507, 0.9129, 0.3245], ["O", 0.205, 0.5565, 0.2216], ["Si", 0.4029, 0.3232, 0.3198], ["O", 0.0333, 0.5736, 0.8962], ["O", 0.7917, 0.5638, 0.2867], ["O", 0.0455, 0.4914, 0.4183], ["O", 0.7273, 0.1105, 0.1437], ["Si", 0.1412, 0.663, 0.8976], ["O", 0.4996, 0.1516, 0.0717], ["O", 0.8202, 0.7666, 0.9807], ["Hf", 0.8628, 0.0133, 0.2148], ["O", 0.7577, 0.3433, 0.3551], ["Si", 0.2053, 0.6898, 0.6464], ["O", 0.3264, 0.7882, 0.6238], ["O", 0.0238, 0.051, 0.5277], ["O", 0.8065, 0.9461, 0.8515], ["O", 0.6558, 0.6836, 0.516], ["O", 0.8352, 0.7621, 0.7054], ["Si", 0.2857, 0.93, 0.6119], ["Hf", 0.0403, 0.8738, 0.4617], ["Si", 0.9348, 0.6984, 0.6237], ["Hf", 0.4332, 0.177, 0.6836], ["O", 0.6003, 0.2276, 0.6939], ["Hf", 0.4826, 0.0053, 0.9606], ["O", 0.0925, 0.3588, 0.9073], ["O", 0.5107, 0.4974, 0.0124], ["O", 0.745, 0.8806, 0.1902], ["O", 0.1465, 0.1525, 0.6943], ["O", 0.4561, 0.2794, 0.54], ["O", 0.9594, 0.2864, 0.4556], ["Hf", 0.7951, 0.4242, 0.1663], ["O", 0.4555, 0.5643, 0.6687], ["N", 0.649, 0.3344, 0.112], ["Si", 0.3733, 0.2353, 0.0799], ["O", 0.2488, 0.5878, 0.5557], ["O", 0.1694, 0.1013, 0.8998]]}, "structure_after_r2scan": {"lattice_angstrom": [[11.29, 0.231, 0.014], [0.231, 11.615, -0.072], [0.014, -0.072, 11.668]], "sites_fractional": [["O", 0.8294, 0.9754, 0.6139], ["Si", 0.8933, 0.2621, 0.3315], ["O", 0.9412, 0.3044, 0.2117], ["N", 0.3461, 0.4398, 0.4031], ["O", 0.3348, 0.285, 0.9632], ["Si", 0.2672, 0.1131, 0.2687], ["Si", 0.989, 0.4367, 0.9144], ["Si", 0.8649, 0.0164, 0.7453], ["Si", 0.1323, 0.0268, 0.7809], ["O", 0.0296, 0.3972, 0.6272], ["Hf", 0.498, 0.6794, 0.5911], ["O", 0.6192, 0.6509, 0.8719], ["N", 0.4045, 0.3535, 0.1738], ["O", 0.8854, 0.5665, 0.6372], ["O", 0.2031, 0.9221, 0.5031], ["O", 0.955, 0.9812, 0.0761], ["Hf", 0.2212, 0.2355, 0.8471], ["O", 0.2375, 0.6356, 0.0032], ["O", 0.67, 0.914, 0.3951], ["O", 0.2782, 0.1585, 0.137], ["Hf", 0.2829, 0.6069, 0.3775], ["Hf", 0.7861, 0.7028, 0.1346], ["Hf", 0.7307, 0.268, 0.8096], ["O", 0.3581, 0.9241, 0.0504], ["O", 0.2196, 0.6462, 0.7806], ["O", 0.3844, 0.1003, 0.8273], ["O", 0.1473, 0.1185, 0.3427], ["Hf", 0.3475, 0.4193, 0.5819], ["N", 0.8879, 0.744, 0.4824], ["O", 0.0802, 0.7814, 0.9232], ["O", 0.8766, 0.1277, 0.3477], ["Hf", 0.7284, 0.8412, 0.5421], ["O", 0.6664, 0.4243, 0.8638], ["O", 0.9162, 0.4294, 0.0304], ["O", 0.5146, 0.912, 0.2122], ["Si", 0.6545, 0.1997, 0.0811], ["N", 0.0649, 0.7467, 0.6281], ["Hf", 0.6851, 0.7986, 0.8284], ["N", 0.8648, 0.1576, 0.7374], ["O", 0.2228, 0.9244, 0.7361], ["Hf", 0.9706, 0.638, 0.3508], ["O", 0.7991, 0.3468, 0.6206], ["O", 0.8938, 0.4135, 0.809], ["O", 0.5719, 0.9086, 0.9043], ["Si", 0.0677, 0.3769, 0.4941], ["Si", 0.6363, 0.8682, 0.2691], ["Hf", 0.8699, 0.158, 0.5604], ["Hf", 0.9406, 0.8835, 0.9448], ["N", 0.3331, 0.7489, 0.2078], ["O", 0.5948, 0.8152, 0.6723], ["O", 0.7086, 0.1617, 0.5137], ["Si", 0.6289, 0.532, 0.9443], ["O", 0.6238, 0.4878, 0.4939], ["Hf", 0.6244, 0.5876, 0.3623], ["Si", 0.2631, 0.6536, 0.1354], ["O", 0.1192, 0.7175, 0.3866], ["O", 0.5375, 0.5218, 0.2356], ["O", 0.0009, 0.9673, 0.7873], ["O", 0.9473, 0.6914, 0.1899], ["O", 0.4424, 0.6641, 0.4283], ["O", 0.5437, 0.2993, 0.3437], ["O", 0.348, 0.2013, 0.3421], ["O", 0.1912, 0.303, 0.5101], ["Si", 0.3751, 0.8843, 0.1833], ["Hf", 0.1846, 0.1174, 0.5126], ["O", 0.3167, 0.2989, 0.7131], ["N", 0.359, 0.0443, 0.5833], ["O", 0.7115, 0.1868, 0.9543], ["O", 0.307, 0.9782, 0.2667], ["O", 0.6438, 0.7287, 0.2539], ["Si", 0.8968, 0.4334, 0.6713], ["O", 0.7221, 0.5612, 0.0534], ["Hf", 0.6411, 0.3178, 0.4767], ["Si", 0.5253, 0.4296, 0.1336], ["O", 0.9565, 0.9069, 0.3262], ["O", 0.2164, 0.5594, 0.2193], ["Si", 0.4052, 0.329, 0.3219], ["O", 0.0408, 0.5641, 0.897], ["O", 0.7964, 0.5602, 0.2773], ["O", 0.0457, 0.4874, 0.4128], ["O", 0.7233, 0.1131, 0.1647], ["Si", 0.1428, 0.6573, 0.8988], ["O", 0.5056, 0.1592, 0.0633], ["O", 0.8126, 0.7715, 0.9747], ["Hf", 0.866, 0.01, 0.2188], ["O", 0.7744, 0.3432, 0.3485], ["Si", 0.2005, 0.6871, 0.6489], ["O", 0.3263, 0.7741, 0.6206], ["O", 0.0213, 0.0482, 0.5273], ["O", 0.7967, 0.9474, 0.8435], ["O", 0.6476, 0.7022, 0.4955], ["O", 0.8225, 0.7661, 0.7005], ["Si", 0.2934, 0.9199, 0.6124], ["Hf", 0.0357, 0.8712, 0.4691], ["Si", 0.9254, 0.6987, 0.6214], ["Hf", 0.4442, 0.1704, 0.6773], ["O", 0.6017, 0.1881, 0.7417], ["Hf", 0.4559, 0.0187, 0.9565], ["O", 0.0952, 0.3434, 0.8942], ["O", 0.5071, 0.5021, 0.0143], ["O", 0.7504, 0.8832, 0.1822], ["O", 0.1439, 0.137, 0.6959], ["O", 0.4805, 0.2993, 0.5638], ["O", 0.9721, 0.2804, 0.4518], ["Hf", 0.8072, 0.4178, 0.1643], ["O", 0.4454, 0.539, 0.6552], ["N", 0.6512, 0.3411, 0.1199], ["Si", 0.3741, 0.2451, 0.0864], ["O", 0.2349, 0.5811, 0.5577], ["O", 0.1578, 0.0839, 0.903]]}, "run_times": ["r²SCAN and HSE06 on the channel's crystal in our DFT code (4 atoms): 11 s on 16 vCPUs (Intel Xeon).", "melt, quench and vibrations of the glass with PET-MAD, 6 runs (110 atoms): 925 to 1,493 s each on 4 vCPUs (Intel Xeon).", "r²SCAN relaxation of the glass in our DFT code, 6 runs (110 atoms): 160 to 501 s each on 16 vCPUs (AMD EPYC).", "levels of the glass in our DFT code, once with HSE06 and twice with dielectric-dependent PBE0, 6 runs (110 atoms): 530 to 707 s each on 16 vCPUs (AMD EPYC, Intel Xeon).", "melt and quench of the insulator on the channel with PET-MAD, 10 runs (287 atoms): 1,069 to 3,709 s each on 16 vCPUs (AMD EPYC, Intel Xeon).", "r²SCAN relaxation of the stack in our DFT code, 10 runs (377 atoms): 346 to 1,302 s each on 16 vCPUs (AMD EPYC, Intel Xeon)."]}